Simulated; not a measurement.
{"formula": "HfTiAs2Te2", "space_group": "Imm2", "property": "band gap", "method": {"name": "HSE06, without phonons or spin–orbit coupling, but for the values that name the coupling", "program": "dft", "known_error": "In our tests HSE06 closed several narrow gaps, of up to 0.3 eV, and an optical one of 0.75 eV. A zero can also be false where the real crystal has a lower symmetry."}, "notes": ["The calculation keeps the crystal's symmetry, so it could miss a gap that needs orbitals or charges to order, or atoms to pair."], "values": {"band_gap_eV": 0.0, "band_gap_with_spin_orbit_eV": 0.0}, "structure": {"cell": {"a": 3.658, "b": 5.338, "c": 13.165}, "sites": [["Hf", "2a", 0, 0, 0], ["Ti", "2a", 0, 0, 0.237], ["As", "4d", 0, 0.2447, 0.623], ["Te", "2b", 0, 0.5, 0.3252], ["Te", "2b", 0, 0.5, 0.9042]], "relaxed_in": "r²SCAN", "starting_structure": "a calculated one from the Open Quantum Materials Database"}, "ground_state": {"method": "r²SCAN", "program": "dft", "energy_above_hull_meV_per_atom": 33, "band_gap_eV": 0.0, "band_gap_with_spin_orbit_eV": 0.0, "magnetic_order": "none"}, "notes_on_the_results": {"notes": ["The valence and conduction bands overlap, by at least 0.34 eV.", "When HSE06 is made self-consistent with spin–orbit coupling, any gap is still under 0.05 eV."]}, "run_times": {"this_property": ["HSE06 single point with band energies (6 atoms, 135 k-points, bands at 12 k-points): 32 s on 16 vCPUs (AMD EPYC).", "HSE06 single point (6 atoms, 135 k-points): 18 s on 16 vCPUs (AMD EPYC).", "HSE06+SOC single point with band energies (6 atoms, 135 k-points, bands at 3 k-points): 5.0 min on 16 vCPUs (AMD EPYC).", "Together these used 93 vCPU-minutes."]}}